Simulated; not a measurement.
{"formula": "Ta3Ru", "space_group": "P4/mmm", "property": "relaxed structure and formation energy", "method": {"name": "r²SCAN", "program": "dft", "known_error": "On alloys and other crystals with few anions or none in our tests, it missed measured formation enthalpies by 0.05 eV per atom and volumes by 1.5% on average. Its competing phases and elements may have used one too. Put on one zero, their energies agreed within 0.13 meV per atom in nine of ten, but about one magnetic run in fifty ended in another state."}, "notes": ["A learned potential took the relaxation's first steps, and DFT finished it. No distortion of lower symmetry was looked for, except any that an order of spins or orbitals brings, so the crystal may be unstable against one.", "The values with spin–orbit coupling rest on a further run, with no atom moved. All the others leave it out.", "The hull is built from a list of measured and predicted phases of these elements, in the same method. Most of those were relaxed by a learned potential and then loosely by DFT, which in a few left the potential's cell as it was.", "In our tests the cohesive energies of 22 transition metals missed by 0.4 eV per atom on average, and a compound carries its elements' errors in proportion.", "The states at the Fermi level are averaged over about 0.1 eV.", "A label such as Ta1 counts that element's sites, in the structure's order.", "The formation energy is relative to bcc Ta and hcp Ru."], "values": {"formation_energy_eV_per_atom": -0.313, "energy_above_hull_meV_per_atom": 0, "cohesive_energy_eV_per_atom": 7.85, "band_gap_eV": 0.0, "states_at_fermi_level_per_eV_per_atom": 0.36, "unenhanced_sommerfeld_coefficient_mJ_per_K2_per_mol_of_atoms": 0.84, "density_g_per_cm3": 15.91, "volume_Å3_per_atom": 16.8, "magnetic_order": "none", "formation_energy_with_spin_orbit_eV_per_atom": -0.323, "band_gap_with_spin_orbit_eV": 0.0, "states_at_fermi_level_with_spin_orbit_per_eV_per_atom": 0.36, "dimensions_of_bonding": 3, "is_polar": false, "nearest_neighbours_Å": {"Ta–Ru": 2.77, "Ta–Ta": 2.82}, "neighbours": {"Ta1": "12 Ta (8 at 2.82 and 4 at 3.20 Å) and 2 Ru at 3.28 Å", "Ta2": "4 Ru at 2.77 Å and 10 Ta (4 at 2.82 and 6 at 3.18 to 3.38 Å)", "Ru": "10 Ta (8 at 2.77 and 2 at 3.28 Å) and 4 Ru at 3.20 Å"}, "lowest_mixture_of_other_formulas": [{"formula": "Ta4Ru", "space_group": "I4/m", "share_of_atoms": 0.625, "formation_energy_eV_per_atom": -0.255, "structure_is_from": "Alexandria"}, {"formula": "Ta2Ru", "space_group": "I4/mmm", "share_of_atoms": 0.375, "formation_energy_eV_per_atom": -0.337, "structure_is_from": "Alexandria"}], "energy_above_that_mixture_meV_per_atom": -28}, "structure": {"cell": {"a": 3.201, "c": 6.559}, "sites": [["Ta", "1a", 0, 0, 0], ["Ta", "2h", 0.5, 0.5, 0.2575], ["Ru", "1b", 0, 0, 0.5]], "relaxed_in": "r²SCAN", "before_relaxation": {"source": "a calculated one from the Alexandria database", "space_group": "P4/mmm", "cell": {"a": 3.218, "c": 6.594}, "sites": [["Ta", "1a", 0, 0, 0], ["Ta", "2h", 0.5, 0.5, 0.2569], ["Ru", "1b", 0, 0, 0.5]]}}, "notes_on_the_results": {"notes": ["Another structure of this formula, one from the Materials Project in space group Fm-3m, lies 75 meV per atom above the crystal.", "The relaxed crystal is itself among the listed phases, one from Alexandria.", "No lower state came from starting with parallel or opposed spins."]}, "run_times": {"relaxation_and_ground_state": ["The learned potential PET-MAD, first guess at the structure, which DFT may not use (4 atoms): 11 s on 4 vCPUs (AMD EPYC).", "r²SCAN single point, 10 runs: from 6 s (4 atoms, 128 k-points, spin-polarised) to 17 s (8 atoms, 256 k-points, spin-polarised, light settings) on 4 vCPUs (AMD EPYC), summing to 97 s.", "r²SCAN relaxation (4 atoms, 512 k-points, 6 steps): 10 s on 4 vCPUs (AMD EPYC).", "r²SCAN relaxation (4 atoms, 3,150 k-points, 6 steps): 11 s on 16 vCPUs (AMD EPYC).", "r²SCAN single point with band energies (4 atoms, 648 k-points, bands at 277 k-points): 10 s on 4 vCPUs (AMD EPYC).", "r²SCAN single point with density of states (4 atoms, 1,944 k-points): 11 s on 4 vCPUs (AMD EPYC).", "r²SCAN+SOC single point with density of states (4 atoms, 1,944 k-points): 12 s on 16 vCPUs (AMD EPYC).", "Together these used 15 vCPU-minutes."]}}